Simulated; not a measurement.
{"formula": "C10H20CuN2O6", "space_group": "P2_1/c", "property": "magnetic ground state among collinear orders", "method": {"name": "r²SCAN+rVV10", "program": "dft", "known_error": "On insulators without a U in our tests, it told rightly whether a magnet has a net moment or is an antiferromagnet in 124 of 135, missed measured ordered moments by 0.4 μB on average, and gave an order to 9 of 22 that really have none. Its competing phases and elements may have used any of our builds. Put on one zero, their energies agreed within 0.13 meV per atom in nine of ten, but about one magnetic run in fifty ended in another state."}, "notes": ["The moments are spins alone, and a site's is that within a sphere whose radius is about 0.4 of its atom's shortest bond.", "A label such as O1 counts that element's sites, in the structure's order.", "r²SCAN binds monovalent Cu in oxides too weakly against divalent Cu and the metal, by about 0.1 eV for each Cu atom in our test against measurement. So it makes Cu₂O unstable against CuO and Cu, though the real one is stable.", "Without a U, the gap in r²SCAN+rVV10 of a compound with moments on an open d shell can be several times too narrow."], "caution": "Some of these results are doubtful; see the notes after them.", "values": {"magnetic_order": "ferromagnetic", "kind_of_order_is_decided_in_this_method": false, "net_moment_μB_per_formula_unit": 1.0, "magnetisation_T": 0.034, "site_moments_μB": {"Cu": 0.67, "O1": 0.05}, "list_of_orders": [{"order": "spins opposed in half of the Cu–Cu pairs at 5.89 Å, all at 6.04 Å and half at 11.71 Å", "energy_meV_per_magnetic_atom": -0.1}, {"order": "parallel spins", "energy_meV_per_magnetic_atom": 0}, {"order": "spins opposed in none of the Cu–Cu pairs at 5.89 Å, none at 6.04 Å and all at 11.71 Å", "energy_meV_per_magnetic_atom": 0.0}, {"order": "spins opposed in half of the Cu–Cu pairs at 5.89 Å, none at 6.04 Å and half at 11.71 Å", "energy_meV_per_magnetic_atom": 0.0}, {"order": "spins opposed in all of the Cu–Cu pairs at 5.89 Å, none at 6.04 Å and all at 11.71 Å", "energy_meV_per_magnetic_atom": 0.1}]}, "structure": {"cell": {"a": 12.295, "b": 6.042, "c": 10.117, "beta": 113.13}, "sites": [["N", "4e", 0.0766, 0.2238, 0.596], ["H", "4e", 0.016, 0.1284, 0.615], ["H", "4e", 0.1116, 0.1363, 0.5356], ["H", "4e", 0.1849, 0.1539, 0.8142], ["H", "4e", 0.19, 0.7046, 0.4692], ["H", "4e", 0.2776, 0.6911, 0.7096], ["H", "4e", 0.3063, 0.1994, 0.6617], ["H", "4e", 0.3575, 0.1622, 0.3289], ["H", "4e", 0.4106, 0.7408, 0.5801], ["H", "4e", 0.427, 0.0501, 0.0742], ["H", "4e", 0.4828, 0.5909, 0.7416], ["Cu", "2a", 0, 0, 0], ["C", "4e", 0.1302, 0.0099, 0.2913], ["C", "4e", 0.1703, 0.214, 0.2353], ["C", "4e", 0.2876, 0.1641, 0.2209], ["C", "4e", 0.292, 0.5532, 0.6469], ["C", "4e", 0.4106, 0.5855, 0.6355], ["O", "4e", 0.0527, 0.6136, 0.7007], ["O", "4e", 0.1777, 0.5309, 0.9233], ["O", "4e", 0.1989, 0.5518, 0.5075]], "relaxed_in": "r²SCAN+rVV10", "starting_structure": "a measured one from the Crystallography Open Database"}, "ground_state": {"method": "r²SCAN+rVV10", "program": "dft", "energy_above_hull_meV_per_atom": 124}, "notes_on_the_results": {"notes": ["By their coarse meshes of k-points, the list's energies can be several meV off.", "The lowest orders that were compared lie within 1 meV per magnetic atom of each other, so in this method the crystal would order only below about 10 K, if at all, unless other pairs of spins couple more strongly.", "Its volume ends 5% smaller than in the measured structure from which it began. The calculation leaves out thermal and zero-point expansion.", "The magnetic order is undecided, since the lowest states are too close to rank with confidence. One of them has opposed spins and no net moment, and the values are for another.", "This is the lowest state found from seven collinear starts. The list's distances and energies, per Cu, are from rougher runs with fewer k-points, on the structure relaxed from parallel spins. With the full k-points, and relaxed only where that promised a gain, the best other state lies within 0.1 meV per Cu of it. The list leaves out further states, from +0.1 up."]}}